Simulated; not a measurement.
{"formula": "W2Ru3Os3", "space_group": "Pm", "property": "electric field gradients and quadrupole couplings", "method": {"name": "r²SCAN", "program": "dft", "known_error": "These runs use's own PAW data, which differ from the ground state's."}, "notes": ["The gradients are for atoms at rest. Vzz is the tensor's principal value of largest size. A coupling is the size of eQVzz/h, for the isotope's tabulated quadrupole moment Q (Stone, IAEA, INDC(NDS)-0833, 2021). A site's number counts its element's sites in the structure's order.", "Spin–orbit coupling is left out, which can move the gradients at and beside W and Os. In our tests it moved some heavy elements' by next to nothing, and Bi's in Bi₂Se₃ by over half."], "caution": "Some of these results are doubtful; see the notes after them.", "structure": {"cell": {"a": 5.482, "b": 4.365, "c": 5.493, "beta": 119.84}, "sites": [["W", "1a", 0, 0, 0], ["W", "1b", 0.3332, 0.5, 0.6684], ["Ru", "1a", 0.001, 0, 0.4972], ["Ru", "1a", 0.5044, 0, 1.0008], ["Ru", "1b", 0.8342, 0.5, 0.6676], ["Os", "1a", 0.5007, 0, 0.4996], ["Os", "1b", 0.3357, 0.5, 0.1723], ["Os", "1b", 0.8369, 0.5, 0.1716]], "relaxed_in": "r²SCAN", "starting_structure": "a guess, made by putting other elements into another crystal's structure, and relaxing or resizing it with learned potentials"}, "values": {"sites": {"W1": {"Vzz_1e21_V_per_m2": -12.0, "asymmetry": 0.57}, "W2": {"Vzz_1e21_V_per_m2": 6.99, "asymmetry": 0.91}, "Ru1": {"Vzz_1e21_V_per_m2": -3.05, "asymmetry": 0.4, "isotope": "101Ru", "quadrupole_coupling_size_MHz": 34.0, "highest_NQR_line_MHz": 9.89}, "Ru2": {"Vzz_1e21_V_per_m2": -3.7, "asymmetry": 0.52, "isotope": "101Ru", "quadrupole_coupling_size_MHz": 41.2, "highest_NQR_line_MHz": 11.8}, "Ru3": {"Vzz_1e21_V_per_m2": -2.29, "asymmetry": 0.64, "isotope": "101Ru", "quadrupole_coupling_size_MHz": 25.5, "highest_NQR_line_MHz": 7.15}, "Os1": {"Vzz_1e21_V_per_m2": -9.53, "asymmetry": 0.66, "Vzz_axis": "along b", "isotope": "189Os", "quadrupole_coupling_size_MHz": 198, "highest_NQR_line_MHz": 106}, "Os2": {"Vzz_1e21_V_per_m2": -7.59, "asymmetry": 0.38, "Vzz_axis": "along b", "isotope": "189Os", "quadrupole_coupling_size_MHz": 158, "highest_NQR_line_MHz": 80.8}, "Os3": {"Vzz_1e21_V_per_m2": -5.59, "asymmetry": 0.95, "Vzz_axis": "along b", "isotope": "189Os", "quadrupole_coupling_size_MHz": 116, "highest_NQR_line_MHz": 66.3}}}, "ground_state": {"method": "r²SCAN", "program": "dft", "energy_above_hull_meV_per_atom": 0, "magnetic_order": "none"}, "notes_on_the_results": {"notes": ["By Löwdin's projections in the DFT code, Os1's d orbitals hold 6.89 electrons, and dxy + dx²−y² − (dxz + dyz)/2 − dz² is +0.03, with z along the axis of Vzz; Os2's d orbitals hold 6.90 electrons, and dxy + dx²−y² − (dxz + dyz)/2 − dz² is +0.02, with z along the axis of Vzz; Os3's d orbitals hold 6.89 electrons, and dxy + dx²−y² − (dxz + dyz)/2 − dz² is +0.02, with z along the axis of Vzz. These counts move charge from anions to cations, so they compare only between sites with like neighbours, and to about 0.03 electron. A positive imbalance makes Vzz more positive, but uneven p orbitals, which aren't counted, often outweigh it.", "At W1, W2, Ru1, Ru2 and Ru3, a coarser mesh of k-points may change the gradient by up to a quarter, or by 0.04 × 10²¹ V/m² where it is small.", "We haven't compared a gradient at W1, W2, Os1, Os2 and Os3 with measurement, so the known error doesn't cover it.", "Where the asymmetry is near 1, Vzz's sign and axis say little."]}, "run_times": {"this_property": ["r²SCAN single point with electric field gradients (8 atoms, 3,510 k-points): 2.1 min on 16 vCPUs (Intel Xeon).", "r²SCAN single point with electric field gradients on a coarser k-mesh as a check (8 atoms, 1,680 k-points): 2.1 min on 4 vCPUs (Intel Xeon).", "r²SCAN single point (8 atoms, 768 k-points): 25 s on 16 vCPUs (Intel Xeon).", "Together these used 49 vCPU-minutes."]}}